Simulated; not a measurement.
{"material": "amorphous Ta₈₃Hf₁₇ oxide", "family": "optical oxide films and glasses", "design": {"base": "Ta", "second": "Hf", "second_percent": 17, "third": null, "third_percent": 0, "fourth": null, "fourth_percent": 0}, "nominal_atomic_percent": {"Hf": 4.98, "O": 70.72, "Ta": 24.3}, "method": "The learned potential PET-MAD-S 1.6 cooled 6 melts of about 99 atoms (starting temperature 4200 to 4500 K) at 93 to 99 K/ps, with its pressure corrected to DFT's, to 45% of their starting temperature, and then to 300 K in a few ps. r²SCAN+rVV10 then relaxed each glass's atoms and volume at 0 K. Springs kept the hot anions from pairing. So fast a quench leaves more disorder than a real glass has, and the composition may really crystallise or unmix. VASP then calculated the cells in r²SCAN+rVV10 at one k-point, without spin. A cell counts as relaxed if no force is over 0.15 eV/Å. A learned potential proposes how the ions follow a strain or a field, and directions in which it slides are pinned. That can leave one cell's modulus a fifth too high. The moduli are Voigt's averages, an upper bound. Neighbours are counted within 1.32 times the cation's usual distance to its three nearest anions, and their means are over the cations. The mean bond length averages each kind of bond's median. The formation energy is from the elements' crystals and molecules, whose runs had their own cutoff and k-meshes, with no correction. The electrons' responses are plain r²SCAN's. The spectrum is of independent electrons on a finer mesh, with the empty bands raised by HSE06's shift. Tauc's line is fitted where α is 30,000 to 200,000 per cm, and no gap is given where it ends well below the cells' lowest transitions. The index is at 633 nm, from ε∞ in a finite field, with that spectrum's dispersion.", "check_against_measurements": {"summary": "Against measurements on dense films and bulk glasses of oxides and oxynitrides, this method's mean error, and its root-mean-square error in a change, were: density 1% low and 5% (45 cases); Young's modulus 18% low and 21% (29 cases); index 1% high and 3% (34 cases); dielectric constant κ 3% low and 37% (76 cases); Tauc gap 13% low and 23% (31 cases, and 1 with no value). Over amorphous materials of all sorts, they were 1% high and 2% for 50 bond lengths, and 1% high and 13% for 53 coordination numbers. No formation energy or thermal conductivity was compared.", "properties": {"density": {"bar": "met", "least_change_taken_as_resolved": "12%"}, "Young's modulus": {"bar": "missed, with an error in a change of 21% (23% among films), against a bar of 11% and 64% for predicting no change", "least_change_taken_as_resolved": "26%"}, "refractive index": {"bar": "missed, with an error in a change of 4.1% among films, against a bar of 3.5% and 19% for predicting no change", "least_change_taken_as_resolved": "7%"}, "dielectric constant κ": {"bar": "missed, with an error in a change of 37% (45% among films), against a bar of 15% and 90% for predicting no change", "least_change_taken_as_resolved": "57%"}, "Tauc gap": {"bar": "missed, with an error in a change of 23%, against a bar of 9% and 39% for predicting no change", "least_change_taken_as_resolved": "26%"}, "mean bond length": {"bar": "missed, with an error in a change of 2.7% among films, against a bar of 2% and 22% for predicting no change", "least_change_taken_as_resolved": "4%"}, "mean coordination number": {"bar": "missed, with an error in a change of 13% (15% among films), against a bar of 10% and 69% for predicting no change", "least_change_taken_as_resolved": "17%"}}}, "density_g_per_cm3": {"mean": 7.886, "standard_error": 0.133, "cells": 6}, "youngs_modulus_gpa": {"mean": 102.904, "standard_error": 8.246, "cells": 6}, "refractive_index": {"mean": 2.115, "standard_error": 0.023, "cells": 4}, "static_dielectric_constant": {"mean": 20.095, "standard_error": 0.82, "cells": 4}, "tauc_gap_ev": {"mean": 4.707, "standard_error": 0.051, "cells": 4}, "mean_coordination": {"mean": 5.81, "standard_error": 0.112, "cells": 6}, "mean_bond_length_angstrom": {"mean": 1.991, "standard_error": 0.009, "cells": 6}, "formation_energy_ev_per_atom": {"mean": -3.127, "standard_error": 0.004, "cells": 6}, "reuss_lower_bound_on_youngs_modulus_gpa": 90.893, "neighbours": {"Hf": {"O": {"number": 6.3, "median_distance_angstrom": 2.097}}, "O": {"Hf": {"number": 0.45, "median_distance_angstrom": 2.097}, "Ta": {"number": 1.957, "median_distance_angstrom": 1.967}}, "Ta": {"O": {"number": 5.708, "median_distance_angstrom": 1.967}}}, "spectrum": {"note": "Near and below the gap it includes the defect states that so fast a quench leaves.", "photon_energy_ev": [3.7, 4.2, 4.7, 5.2, 5.7, 6.2, 6.7, 7.2, 7.7], "epsilon_2": [0.0, 0.004, 0.057, 0.69, 2.611, 4.574, 5.406, 5.404, 5.067]}, "notes_on_the_results": {"remarks": ["HSE06's highest filled and lowest empty levels at Γ, which may be a defect's, lie 4.19, 4.64, 4.55, 4.76 eV apart in the cells. It puts the six levels on each side of the gap 1.07 eV further apart, on average, than r²SCAN does.", "Tauc's line is fitted to the cells' mean r²SCAN spectrum of independent electrons, raised by that much, where α is 30,000 to 200,000 cm⁻¹. α first reaches 10,000 cm⁻¹ at 4.80 eV and 100,000 cm⁻¹ at 5.35 eV.", "The cells' own indices are 2.159, 2.111, 2.136, 2.052, and those cells' mean density is 7.892 g/cm³."]}, "run_times": ["melt and quench on the learned potential PET-MAD-S 1.6, 4 runs (99 atoms): 4,277 to 4,806 s each on 4 vCPUs (Intel Xeon).", "r²SCAN+rVV10 relaxation in VASP, 6 runs (99 atoms): 412 to 3,359 s each on 16 vCPUs (AMD EPYC, Intel Xeon).", "r²SCAN response to a field in VASP, 4 runs (99 atoms): 1,517 to 3,330 s each on 16 vCPUs (AMD EPYC, Intel Xeon).", "r²SCAN+rVV10 force constants in VASP, 4 runs (99 atoms): 462 to 1,055 s each on 16 vCPUs (AMD EPYC, Intel Xeon).", "r²SCAN+rVV10 elastic constants in VASP, 6 runs (99 atoms): 957 to 1,702 s each on 16 vCPUs (AMD EPYC, Intel Xeon).", "HSE06 levels in VASP, 4 runs (99 atoms): 189 to 361 s each on 16 vCPUs (AMD EPYC, Intel Xeon).", "r²SCAN optical spectrum in VASP, 4 runs (99 atoms): 473 to 1,021 s each on 16 vCPUs (AMD EPYC, Intel Xeon).", "melt and quench on the learned potential PET-MAD-S 1.6 (with VASP's single points, to correct its pressure), 2 runs (99 atoms): 7,212 to 7,788 s each on 4 vCPUs (AMD EPYC, Intel Xeon)."]}